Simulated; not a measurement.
{"formula": "HoGa3", "space_group": "P6_3/mmc", "property": "electric field gradients and quadrupole couplings", "method": {"name": "r²SCAN", "program": "our DFT code", "known_error": "In our tests on 74 crystals, 83 quadrupole couplings of various elements lay typically 10% from the measured ones, and within 25% four times in five, though small ones can be far off."}, "notes": ["The gradients are for atoms at rest. Vzz is the tensor's principal value of largest size. A coupling is the size of eQVzz/h, for the isotope's tabulated quadrupole moment Q (Stone, IAEA, INDC(NDS)-0833, 2021). A site's number counts its element's sites in the structure's order.", "In our tests on five metals of lanthanides with 4f in the core, each relaxed in both codes, our DFT code's and VASP's gradients at atoms other than the lanthanide and Pt differed by up to a quarter, and small ones and their asymmetries by more.", "Any hyperfine field from the 4f moments of Ho is left out.", "The remaining notes are on the crystal's structure and ground state.", "Ho is calculated as trivalent, with its 4f electrons held in the core, so their moment and levels are left out. Its PAW file is pslibrary's, regenerated with an added f projector that was set by agreement with VASP."], "values": {"sites": {"Ho1": {"Vzz_1e21_V_per_m2": null}, "Ho2": {"Vzz_1e21_V_per_m2": null}, "Ga1": {"Vzz_1e21_V_per_m2": 6.85, "asymmetry": 0.3, "Vzz_axis": "at 44° to its shortest bond (to Ga)", "isotope": "69Ga", "quadrupole_coupling_size_MHz": 28.3, "highest_NQR_line_MHz": 14.4}, "Ga2": {"Vzz_1e21_V_per_m2": 3.2, "asymmetry": 0.34, "Vzz_axis": "along c", "isotope": "69Ga", "quadrupole_coupling_size_MHz": 13.2, "highest_NQR_line_MHz": 6.73}}}, "structure": {"cell": {"a": 6.076, "c": 9.339}, "sites": [["Ho", "2a", 0, 0, 0], ["Ho", "2c", "1/3", "2/3", 0.25], ["Ga", "6g", 0.5, 0, 0], ["Ga", "6h", 0.8137, 0.6274, 0.25]], "relaxed_in": "r²SCAN", "starting_structure": "a calculated one from the Materials Project"}, "ground_state": {"method": "r²SCAN", "program": "our DFT code", "energy_above_hull_meV_per_atom": 11, "magnetic_order_without_4f_moments": "none"}, "notes_on_the_results": {"notes": ["In 10²¹ V/m², Vzz comes out as +7.0 (asymmetry 0.00) at Ho1 and −7.43 (asymmetry 0.00) at Ho2. That isn't given as a value, since the 4f electrons are frozen as a round shell, which leaves out their own gradient.", "By Löwdin's projections, Ga1's p orbital along the axis of Vzz holds 0.56 electrons, and the two across it 0.73 each on average; Ga2's p orbital along the axis of Vzz holds 0.64 electrons, and the two across it 0.70 each on average. These counts move charge from anions to cations, so they compare only between sites with like neighbours, and to about 0.03 electron. In our tests an imbalance of under 0.2 electron followed the gradient poorly.", "The remaining notes are on the crystal's structure and ground state.", "The crystal lies 11 meV per atom above another structure of this formula, one from the Materials Project in space group P6_3/mmc too but with its atoms arranged differently."]}, "run_times": {"this_property": ["Our DFT code, r²SCAN single point with electric field gradients (16 atoms, 847 k-points): 22 s on 16 vCPUs (Intel Xeon).", "Our DFT code, r²SCAN single point with electric field gradients (16 atoms, 384 k-points): 16 s on 4 vCPUs (AMD EPYC).", "Our DFT code, r²SCAN single point (16 atoms, 384 k-points): 61 s on 4 vCPUs (Intel Xeon).", "Together these used 11 vCPU-minutes."]}}